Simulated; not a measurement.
{"material": "amorphous SiO₂/largely crystalline HfO₂ with an oxide layer of 75% In and 25% Sr", "family": "dipole layers between amorphous silica and largely crystalline hafnia", "design": {"dopant": "In", "codopant": "Sr", "share": 25}, "added_cations_1e14_per_cm2": {"In": 5.44, "Sr": 1.81}, "method": "Learned potentials made this structure. NEP89 quenched the two films, and PET-MAD relaxed them, and then, with every mass set to 25 u, melted the middle of the stack at 5000 K, held it at 3200 K for 4.5 ps, cooled it to 1400 K in 9 ps and then to 100 K, and relaxed it. r²SCAN at 500 eV (PAW, Γ point, dipole correction) then relaxed it for up to 12 steps, towards 0.12 eV/Å. Atoms tagged 0 stayed where the potentials put them, and those tagged 2 moved as one body. The undoped stacks' and crystalline oxides' values were calculated beforehand in the DFT code, with the same PAW files. A threshold shift is the vacuum step of a blank, which is the same stack with a layer of HfO₂, less this stack's.", "check_against_measurements": "This method missed its check: for six elements, differences between mean shifts were 0.32 V off, where 0.25 was allowed and predicting no change gives 0.44. That supports a large change's direction, and not its size. The other quantities are unchecked. No measured shift was compared for In. Measured with Sr alone, in other stacks: the most negative of five caps of unknown dose (Kirsch et al., Applied Physics Letters, 2008), whose shifts were 0.25 to 0.6 V in size (Sivasubramani et al., VLSI Symposium 2007).", "limits": "There is no silicon channel, gate metal or fixed charge, and the layer was put at the interface by hand. The potentials have no explicit long-range electrostatics. PET-MAD's energies favour large dipoles more than r²SCAN's do, so it probably exaggerates differences between layers. The slab's free faces can set its gap. The melt's height is fixed by an assumed volume for each oxide, which the added thickness mostly repeats.", "note": "This is one small glass. Its step scatters from glass to glass by 0.6 to 1.2 V, depending on the layer, so only the mean of many is a prediction. A state's shares are as the DFT code divides it among the atoms, and another division would give other shares.", "zero_of_the_shifts": "The blank only adds HfO₂ to HfO₂, which should shift nothing, yet its vacuum step lies 0.26 ± 0.05 V from that of the stack with no layer, for an unknown cause. So the zero of these shifts is unsure by about that much, and those from the blank were mostly more negative than the measured ones.", "threshold_shift_of_all_cells_V": {"mean": -0.549, "standard_error": 0.076, "cells": 127, "mean_from_the_stack_with_no_layer": -0.278}, "r2SCAN": {"vacuum_step_hafnia_less_silica_eV": -0.394, "slab_gap_eV": 2.807, "highest_filled_state_shares": {"O": 0.96, "Si": 0.0, "Hf": 0.04, "In": 0.0, "Sr": 0.0}, "lowest_empty_state_shares": {"O": 0.55, "Si": 0.03, "Hf": 0.05, "In": 0.36, "Sr": 0.01}, "threshold_shift_V": -0.661, "largest_force_left_eV_per_angstrom": 0.113, "dopants": {"In": {"effective_coordination_number": 5.2, "oxygen_bond_angstrom": 2.169, "share_of_its_oxygens_on_Si": 0.46, "share_of_its_oxygens_on_Hf": 0.73}, "Sr": {"effective_coordination_number": 4.68, "oxygen_bond_angstrom": 2.511, "share_of_its_oxygens_on_Si": 0.7, "share_of_its_oxygens_on_Hf": 0.4}}, "Si_O_Si_bridges": 40, "oxygens_on_one_Si": 16, "O_O_bonds": 0}, "structure_from_the_learned_potentials": {"cell_angstrom": [10.5, 10.5, 29.0], "elements": "O Si O O O Si Si Si Si O O Si O O Si O O Si O O O Si O O O O O Si Si Si O O O O O Si O Si O Si O O O Si Si O O O Si Si O O Si O Si O O O O O O Si O O Si O O O O O O Si Hf O O Hf O Hf O Hf O O Hf O Hf O O O O O Hf Hf Hf O O Hf O O O Hf O Hf O Hf O O O O Hf Hf Hf Hf O Hf O O O Hf O O O O O Hf O Hf O O O O Hf O O O O Hf O O O O O Hf O O In In In O O O O In O O O Sr In O O O Sr In O", "tags": "0001011010000111101011011110001101000101110000011001111010000110010101112222112111222211111122212211222211112211122221122121221111122111212222111111111111111111111", "positions_angstrom": [[9.705, 2.914, 5.332], [5.353, 4.503, 6.742], [2.316, 9.972, 5.856], [6.132, 3.698, 10.688], [0.91, 6.389, 7.672], [4.163, 7.929, 16.201], [0.268, 0.88, 15.789], [0.956, 6.766, 6.073], [0.005, 6.804, 11.065], [6.154, 0.969, 7.938], [7.594, 1.298, 5.77], [10.492, 2.656, 8.482], [0.578, 3.699, 7.386], [7.645, 8.842, 10.023], [4.923, 2.648, 10.959], [1.349, 7.191, 10.152], [2.57, 10.495, 10.18], [9.18, 1.547, 6.108], [5.419, 10.016, 10.043], [6.654, 5.392, 6.363], [10.272, 5.279, 11.667], [0.137, 9.717, 11.977], [1.204, 1.643, 8.86], [7.512, 1.376, 13.868], [3.16, 9.246, 16.289], [9.35, 0.644, 16.603], [0.898, 2.919, 12.068], [7.882, 5.614, 7.369], [3.874, 9.891, 6.393], [2.011, 6.292, 8.858], [0.353, 5.054, 15.022], [6.59, 6.296, 10.082], [5.508, 2.968, 6.226], [4.059, 6.148, 11.111], [10.183, 0.298, 5.759], [0.75, 9.684, 6.322], [4.953, 0.424, 5.69], [7.794, 7.303, 9.612], [9.308, 1.839, 7.707], [2.99, 5.015, 11.277], [0.053, 10.116, 10.391], [3.552, 3.444, 11.35], [0.666, 5.363, 5.25], [6.073, 1.426, 6.372], [3.725, 6.947, 6.555], [9.153, 5.271, 6.524], [5.13, 4.514, 8.364], [2.188, 4.93, 9.757], [10.127, 3.651, 11.396], [10.303, 4.247, 6.065], [4.221, 5.457, 6.098], [9.966, 3.376, 9.814], [1.201, 0.056, 9.296], [7.515, 0.823, 11.172], [6.321, 4.781, 9.49], [3.804, 10.355, 7.957], [8.874, 2.876, 12.15], [2.442, 7.147, 5.619], [4.506, 8.368, 6.318], [0.769, 9.697, 7.955], [0.193, 8.203, 5.856], [6.806, 9.87, 10.928], [6.412, 9.229, 12.335], [7.91, 7.113, 8.019], [4.909, 0.551, 8.907], [2.218, 5.125, 12.72], [7.689, 4.542, 8.59], [4.476, 1.941, 9.57], [3.37, 6.848, 8.152], [1.584, 10.083, 12.587], [9.241, 6.884, 10.122], [8.4, 1.342, 12.467], [0.924, 6.578, 23.312], [0.916, 2.576, 21.744], [0.924, 5.101, 21.928], [4.422, 1.324, 23.324], [2.558, 9.026, 20.07], [2.664, 10.45, 18.184], [2.673, 5.427, 23.744], [0.952, 2.788, 19.637], [7.606, 0.702, 18.896], [9.589, 9.0, 20.102], [6.171, 3.987, 22.218], [6.174, 0.176, 23.75], [0.92, 1.321, 23.323], [7.92, 10.354, 21.93], [6.339, 3.24, 16.056], [2.717, 6.716, 19.038], [8.09, 5.811, 16.775], [10.309, 2.271, 15.0], [4.386, 2.661, 16.165], [4.201, 2.738, 19.5], [7.922, 6.577, 23.314], [4.418, 7.825, 21.736], [0.922, 10.356, 21.922], [9.765, 5.208, 17.997], [2.67, 2.618, 23.698], [7.917, 2.577, 21.738], [9.503, 0.152, 12.673], [9.283, 10.211, 18.462], [6.174, 7.867, 23.692], [7.921, 1.326, 23.322], [4.423, 10.352, 21.935], [2.672, 3.986, 22.222], [2.463, 1.403, 19.592], [1.689, 1.097, 16.606], [2.698, 3.89, 20.124], [4.579, 0.978, 15.173], [6.172, 9.239, 22.22], [9.671, 9.242, 22.208], [2.66, 10.495, 14.61], [1.486, 3.819, 14.112], [3.88, 9.497, 13.495], [4.422, 6.572, 23.319], [2.666, 7.87, 23.689], [9.664, 2.622, 23.7], [7.918, 7.827, 21.729], [0.949, 7.744, 19.366], [4.403, 9.669, 18.529], [9.673, 5.432, 23.742], [4.421, 5.101, 21.929], [8.427, 3.389, 17.774], [9.672, 7.872, 23.679], [4.359, 8.023, 19.512], [4.418, 2.573, 21.739], [2.67, 9.238, 22.214], [2.424, 1.854, 13.872], [0.809, 9.394, 18.159], [9.662, 3.853, 20.069], [10.032, 1.376, 19.382], [7.891, 7.579, 19.716], [9.673, 0.178, 23.74], [6.172, 5.426, 23.742], [0.623, 6.622, 17.477], [4.143, 1.623, 17.815], [8.127, 2.413, 19.605], [2.667, 0.175, 23.743], [6.219, 8.676, 20.158], [7.921, 5.104, 21.927], [0.924, 7.826, 21.725], [6.169, 2.618, 23.693], [9.67, 3.989, 22.223], [6.21, 3.283, 19.811], [6.79, 6.085, 19.159], [6.924, 7.513, 16.655], [6.522, 4.562, 17.802], [2.453, 1.454, 11.791], [4.902, 1.515, 12.103], [10.462, 8.045, 12.18], [0.644, 10.007, 14.998], [2.898, 3.893, 15.635], [5.657, 0.137, 13.635], [4.928, 7.319, 17.575], [3.146, 6.733, 15.788], [8.164, 8.552, 17.898], [0.818, 7.351, 15.119], [2.572, 5.355, 17.334], [4.401, 4.172, 17.916], [0.935, 4.014, 18.02], [9.704, 6.477, 19.546], [3.759, 8.441, 11.359], [8.254, 2.383, 15.739], [5.551, 8.237, 15.338]]}, "structure_after_r2SCAN": {"cell_angstrom": [10.5, 10.5, 29.0], "elements": "O Si O O O Si Si Si Si O O Si O O Si O O Si O O O Si O O O O O Si Si Si O O O O O Si O Si O Si O O O Si Si O O O Si Si O O Si O Si O O O O O O Si O O Si O O O O O O Si Hf O O Hf O Hf O Hf O O Hf O Hf O O O O O Hf Hf Hf O O Hf O O O Hf O Hf O Hf O O O O Hf Hf Hf Hf O Hf O O O Hf O O O O O Hf O Hf O O O O Hf O O O O Hf O O O O O Hf O O In In In O O O O In O O O Sr In O O O Sr In O", "tags": "0001011010000111101011011110001101000101110000011001111010000110010101112222112111222211111122212211222211112211122221122121221111122111212222111111111111111111111", "positions_angstrom": [[9.705, 2.914, 5.332], [5.353, 4.503, 6.742], [2.316, 9.972, 5.856], [6.151, 3.696, 10.681], [0.91, 6.389, 7.672], [4.385, 8.027, 15.84], [0.402, 0.858, 15.642], [0.956, 6.766, 6.073], [0.0, 6.792, 11.059], [6.154, 0.969, 7.938], [7.594, 1.298, 5.77], [10.492, 2.656, 8.482], [0.578, 3.699, 7.386], [7.671, 8.877, 9.905], [4.955, 2.634, 10.975], [1.327, 7.185, 10.129], [2.592, 10.474, 10.12], [9.18, 1.547, 6.108], [5.44, 10.011, 10.014], [6.654, 5.392, 6.363], [10.258, 5.267, 11.668], [0.182, 9.713, 11.942], [1.204, 1.643, 8.86], [7.56, 1.28, 13.818], [3.293, 9.234, 16.076], [9.465, 0.603, 16.389], [0.94, 2.923, 11.975], [7.882, 5.614, 7.369], [3.874, 9.891, 6.393], [2.011, 6.292, 8.858], [0.353, 5.022, 15.145], [6.571, 6.311, 10.063], [5.508, 2.968, 6.226], [4.043, 6.147, 11.123], [10.183, 0.298, 5.759], [0.75, 9.684, 6.322], [4.953, 0.424, 5.69], [7.786, 7.314, 9.6], [9.308, 1.839, 7.707], [2.979, 5.012, 11.285], [0.064, 10.095, 10.359], [3.594, 3.465, 11.364], [0.666, 5.363, 5.25], [6.073, 1.426, 6.372], [3.725, 6.947, 6.555], [9.153, 5.271, 6.524], [5.13, 4.514, 8.364], [2.186, 4.93, 9.758], [10.133, 3.638, 11.375], [10.303, 4.247, 6.065], [4.221, 5.457, 6.098], [9.946, 3.391, 9.793], [1.206, 0.051, 9.277], [7.568, 0.817, 11.105], [6.32, 4.781, 9.488], [3.804, 10.355, 7.957], [8.909, 2.843, 12.146], [2.442, 7.147, 5.619], [4.506, 8.368, 6.318], [0.769, 9.697, 7.955], [0.193, 8.203, 5.856], [6.852, 9.877, 10.855], [6.495, 9.156, 12.223], [7.91, 7.113, 8.019], [4.909, 0.551, 8.907], [2.165, 5.14, 12.714], [7.689, 4.542, 8.59], [4.47, 1.942, 9.575], [3.37, 6.848, 8.152], [1.641, 10.099, 12.488], [9.201, 6.885, 10.171], [8.425, 1.302, 12.426], [1.229, 6.517, 23.018], [1.221, 2.515, 21.45], [1.229, 5.04, 21.634], [4.727, 1.263, 23.031], [2.871, 8.99, 19.76], [2.938, 10.406, 18.021], [2.978, 5.366, 23.45], [1.219, 2.843, 19.332], [7.87, 0.744, 18.705], [9.867, 8.907, 19.822], [6.476, 3.926, 21.924], [6.479, 0.115, 23.457], [1.225, 1.26, 23.03], [8.225, 10.293, 21.636], [6.509, 3.247, 15.862], [3.023, 6.712, 18.75], [8.178, 5.898, 16.437], [10.453, 2.269, 14.86], [4.576, 2.703, 15.95], [4.479, 2.734, 19.246], [8.227, 6.516, 23.021], [4.724, 7.764, 21.443], [1.227, 10.295, 21.629], [10.158, 5.286, 17.141], [2.976, 2.557, 23.405], [8.222, 2.516, 21.445], [9.533, 0.119, 12.633], [9.511, 10.208, 18.283], [6.479, 7.806, 23.398], [8.226, 1.264, 23.029], [4.728, 10.291, 21.642], [2.977, 3.924, 21.929], [2.746, 1.416, 19.347], [1.842, 1.09, 16.411], [2.992, 3.89, 19.828], [4.627, 1.005, 14.967], [6.477, 9.178, 21.926], [9.976, 9.181, 21.915], [2.752, 10.524, 14.474], [1.509, 3.739, 14.095], [3.899, 9.379, 13.402], [4.728, 6.511, 23.026], [2.971, 7.809, 23.396], [9.969, 2.56, 23.407], [8.223, 7.766, 21.436], [1.212, 7.712, 19.025], [4.707, 9.619, 18.22], [9.978, 5.371, 23.448], [4.726, 5.04, 21.635], [8.703, 3.492, 17.472], [9.977, 7.811, 23.386], [4.755, 7.958, 19.196], [4.724, 2.512, 21.445], [2.976, 9.177, 21.921], [2.467, 1.898, 13.735], [1.052, 9.411, 17.943], [9.973, 3.776, 19.882], [10.335, 1.411, 19.002], [8.182, 7.477, 19.422], [9.978, 0.116, 23.446], [6.477, 5.364, 23.449], [1.05, 6.776, 17.039], [4.402, 1.621, 17.562], [8.441, 2.481, 19.325], [2.972, 0.114, 23.449], [6.555, 8.707, 19.873], [8.226, 5.043, 21.633], [1.229, 7.765, 21.432], [6.474, 2.557, 23.4], [9.975, 3.928, 21.93], [6.512, 3.356, 19.524], [6.718, 6.25, 18.926], [7.137, 7.661, 16.364], [6.758, 4.66, 17.591], [2.505, 1.467, 11.678], [4.951, 1.469, 12.073], [10.513, 8.038, 12.174], [0.763, 9.986, 14.846], [3.033, 3.934, 15.417], [5.776, -0.11, 13.688], [5.162, 7.324, 17.145], [3.497, 6.774, 15.329], [8.383, 8.577, 17.654], [1.232, 7.374, 14.684], [2.937, 5.448, 17.067], [4.645, 4.178, 17.635], [1.206, 4.093, 17.727], [9.917, 6.42, 18.909], [3.816, 8.446, 11.247], [8.37, 2.331, 15.617], [5.795, 8.583, 15.089]]}, "run_times": ["melt and quench of 2 cells with the learned potential PET-MAD, 64 runs (163 atoms): 2,027 to 4,912 s each on 4 vCPUs (AMD EPYC, Intel Xeon).", "r²SCAN relaxation, 127 runs (163 atoms): 136 to 1,043 s each on 16 vCPUs (AMD EPYC, Intel Xeon).", "HSE06 single point, 4 runs (163 atoms): 420 to 833 s each on 16 vCPUs (AMD EPYC, Intel Xeon)."]}